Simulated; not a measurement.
{"series": "Ions by the loss of PF3 from MH(PF3)3, in the gas", "what_changes": "the central atom, M", "about": "These values are gathered from the members' own records, and the series may have further members that aren't given here. A pair of members is compared in the methods that have both. The methods disagree on it if two put it in opposite orders, each by more than any stated margin, and it's otherwise too close to tell if one is within that margin. Signs are counted likewise. A percentage is null where the mean size is within the margin. Agreement between methods doesn't show that they're right.", "quantities": [{"quantity": "the threshold at 0 K of dissociative attachment, with the electron on what is lost, in eV", "methods_and_checks": ["A threshold is the least energy that an electron has to bring for the parts at rest, with no barrier or resonance calculated, and a negative one means that the step gives out energy. Single points in PySCF, in a triple-zeta basis with diffuse functions (quadruple zeta for CCSD(T)), on ωB97X-D3(BJ) structures, with a shared spin–orbit shift and, unless the value is vertical, zero-point energy. A member may never have been made. Each ion has the lowest form that any start reached. Other isomers weren't searched for, and may lie lower. Thresholds of attachment aren't checked against measurements."], "members": [{"member": "e⁻ + RuH(PF3)3 → RuH(PF3)2 + PF3⁻", "ωB97M-V": 1.97, "PBE0-D3(BJ)": 1.96, "r²SCAN-D4": 1.96, "B2GP-PLYP-D3(BJ)": 2.16}, {"member": "e⁻ + RhH(PF3)3 → RhH(PF3)2 + PF3⁻", "ωB97M-V": 2.02, "PBE0-D3(BJ)": 2.0, "r²SCAN-D4": 2.02, "B2GP-PLYP-D3(BJ)": 2.22}, {"member": "e⁻ + IrH(PF3)3 → IrH(PF3)2 + PF3⁻", "ωB97M-V": 2.52, "PBE0-D3(BJ)": 2.47, "r²SCAN-D4": 2.46, "B2GP-PLYP-D3(BJ)": 2.65}], "agreement": {"margin": 0.05, "all methods": {"on_each_member's_sign": {"agree": 3, "disagree": 0}, "on_each_pair's_order": {"agree": 2, "disagree": 0, "too_close_to_tell": 1}}, "PBE0-D3(BJ) against ωB97M-V": {"on_each_member's_sign": {"agree": 3, "disagree": 0}, "on_each_pair's_order": {"agree": 2, "disagree": 0, "too_close_to_tell": 1}, "mean_difference": -0.0267, "mean_absolute_difference_as_percent_of_the_mean_size": 1.2, "mean_absolute_difference_in_changes_between_members_as_percent_of_their_mean_size": 7.3}, "r²SCAN-D4 against ωB97M-V": {"on_each_member's_sign": {"agree": 3, "disagree": 0}, "on_each_pair's_order": {"agree": 2, "disagree": 0, "too_close_to_tell": 1}, "mean_difference": -0.0233, "mean_absolute_difference_as_percent_of_the_mean_size": 1.1, "mean_absolute_difference_in_changes_between_members_as_percent_of_their_mean_size": 10.9}, "B2GP-PLYP-D3(BJ) against ωB97M-V": {"on_each_member's_sign": {"agree": 3, "disagree": 0}, "on_each_pair's_order": {"agree": 2, "disagree": 0, "too_close_to_tell": 1}, "mean_difference": 0.173, "mean_absolute_difference_as_percent_of_the_mean_size": 8.0, "mean_absolute_difference_in_changes_between_members_as_percent_of_their_mean_size": 12.7}}}, {"quantity": "the threshold at 0 K of dissociative ionisation, in eV", "methods_and_checks": ["A threshold is the least energy that an electron has to bring for the parts at rest, with no barrier or resonance calculated, and a negative one means that the step gives out energy. Single points in PySCF, in a triple-zeta basis with diffuse functions (quadruple zeta for CCSD(T)), on ωB97X-D3(BJ) structures, with a shared spin–orbit shift and, unless the value is vertical, zero-point energy. A member may never have been made. Each ion has the lowest form that any start reached. Other isomers weren't searched for, and may lie lower. The check that follows covers only the members that are marked as within it. On 16 measured thresholds of dissociative ionisation (of halomethanes, three hydrides and three carbonyls), ωB97M-V is off by a mean of 0.25 eV (2.1%), which passes the limit of 3% that was set beforehand, as do its trends."], "members": [{"member": "e⁻ + RuH(PF3)3 → RuH(PF3)2⁺ + PF3 + 2 e⁻", "ωB97M-V": 8.72, "PBE0-D3(BJ)": 8.88, "r²SCAN-D4": 8.9, "B2GP-PLYP-D3(BJ)": 8.96}, {"member": "e⁻ + RhH(PF3)3 → RhH(PF3)2⁺ + PF3 + 2 e⁻", "ωB97M-V": 9.57, "PBE0-D3(BJ)": 9.71, "r²SCAN-D4": 9.87, "B2GP-PLYP-D3(BJ)": 10.06}, {"member": "e⁻ + IrH(PF3)3 → IrH(PF3)2⁺ + PF3 + 2 e⁻", "ωB97M-V": 10.01, "PBE0-D3(BJ)": 10.2, "r²SCAN-D4": 10.31, "B2GP-PLYP-D3(BJ)": 10.46}], "agreement": {"margin": 0.05, "all methods": {"on_each_member's_sign": {"agree": 3, "disagree": 0}, "on_each_pair's_order": {"agree": 3, "disagree": 0}}, "PBE0-D3(BJ) against ωB97M-V": {"on_each_member's_sign": {"agree": 3, "disagree": 0}, "on_each_pair's_order": {"agree": 3, "disagree": 0}, "mean_difference": 0.163, "mean_absolute_difference_as_percent_of_the_mean_size": 1.7, "mean_absolute_difference_in_changes_between_members_as_percent_of_their_mean_size": 3.9}, "r²SCAN-D4 against ωB97M-V": {"on_each_member's_sign": {"agree": 3, "disagree": 0}, "on_each_pair's_order": {"agree": 3, "disagree": 0}, "mean_difference": 0.26, "mean_absolute_difference_as_percent_of_the_mean_size": 2.8, "mean_absolute_difference_in_changes_between_members_as_percent_of_their_mean_size": 9.3}, "B2GP-PLYP-D3(BJ) against ωB97M-V": {"on_each_member's_sign": {"agree": 3, "disagree": 0}, "on_each_pair's_order": {"agree": 3, "disagree": 0}, "mean_difference": 0.393, "mean_absolute_difference_as_percent_of_the_mean_size": 4.2, "mean_absolute_difference_in_changes_between_members_as_percent_of_their_mean_size": 19.4}}}, {"quantity": "the threshold at 0 K of dissociative attachment, with the electron on what remains, in eV", "methods_and_checks": ["A threshold is the least energy that an electron has to bring for the parts at rest, with no barrier or resonance calculated, and a negative one means that the step gives out energy. Single points in PySCF, in a triple-zeta basis with diffuse functions (quadruple zeta for CCSD(T)), on ωB97X-D3(BJ) structures, with a shared spin–orbit shift and, unless the value is vertical, zero-point energy. A member may never have been made. Each ion has the lowest form that any start reached. Other isomers weren't searched for, and may lie lower. Thresholds of attachment aren't checked against measurements."], "members": [{"member": "e⁻ + RuH(PF3)3 → RuH(PF3)2⁻ + PF3", "ωB97M-V": -0.55, "PBE0-D3(BJ)": -0.39, "r²SCAN-D4": -0.39, "B2GP-PLYP-D3(BJ)": -0.63}, {"member": "e⁻ + RhH(PF3)3 → RhH(PF3)2⁻ + PF3", "ωB97M-V": -0.04, "PBE0-D3(BJ)": 0.03, "r²SCAN-D4": -0.04, "B2GP-PLYP-D3(BJ)": 0.05}, {"member": "e⁻ + IrH(PF3)3 → IrH(PF3)2⁻ + PF3", "ωB97M-V": 0.05, "PBE0-D3(BJ)": 0.14, "r²SCAN-D4": 0.07, "B2GP-PLYP-D3(BJ)": 0.11}], "agreement": {"margin": 0.05, "all methods": {"on_each_member's_sign": {"agree": 1, "disagree": 0, "too_close_to_tell": 2}, "on_each_pair's_order": {"agree": 3, "disagree": 0}}, "PBE0-D3(BJ) against ωB97M-V": {"on_each_member's_sign": {"agree": 1, "disagree": 0, "too_close_to_tell": 2}, "on_each_pair's_order": {"agree": 3, "disagree": 0}, "mean_difference": 0.107, "mean_absolute_difference_as_percent_of_the_mean_size": 50.0, "mean_absolute_difference_in_changes_between_members_as_percent_of_their_mean_size": 15.0}, "r²SCAN-D4 against ωB97M-V": {"on_each_member's_sign": {"agree": 1, "disagree": 0, "too_close_to_tell": 2}, "on_each_pair's_order": {"agree": 3, "disagree": 0}, "mean_difference": 0.06, "mean_absolute_difference_as_percent_of_the_mean_size": 28.1, "mean_absolute_difference_in_changes_between_members_as_percent_of_their_mean_size": 26.7}, "B2GP-PLYP-D3(BJ) against ωB97M-V": {"on_each_member's_sign": {"agree": 1, "disagree": 0, "too_close_to_tell": 2}, "on_each_pair's_order": {"agree": 3, "disagree": 0}, "mean_difference": 0.0233, "mean_absolute_difference_as_percent_of_the_mean_size": 35.9, "mean_absolute_difference_in_changes_between_members_as_percent_of_their_mean_size": 28.3}}}]}